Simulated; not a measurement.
{"formula": "CaAg5SbO6", "space_group": "P-31c", "property": "large polarons", "method": {"name": "r²SCAN, by Fröhlich's model and Feynman's solution of it, from the band masses, the Born charges and the vibrations at Γ", "program": "dft", "known_error": "In our tests on six simple semiconductors and halides, the electrons' coupling lay within 20% of the value that follows from measurements in five (listed by Devreese, arXiv:cond-mat/0004497) and was half of it in CuCl (whose measured phonon we took from memory), and holes, edges of d or f bands and compounds of Pb, Bi or Po weren't tested."}, "notes": ["Spin–orbit coupling is left out. Where an edge is made of the levels of Sb, other than s levels, it can change that carrier's mass severalfold, and the other values change with the mass.", "Masses are in electron masses, at the polar phonons' energy from each band edge, and α is the Fröhlich coupling. The model leaves out short-range forces, which can trap a carrier whatever its α.", "The remaining notes are on the crystal's structure and ground state.", "r²SCAN puts Cu's and Ag's filled d levels too high, so such a compound's gap is typically 0.8 to 1.5 eV too narrow, and can close."], "caution": "Some of these results are doubtful; see the notes after them.", "values": {"electron_frohlich_coupling": null, "electron_polaron_binding_meV": null, "electron_polaron_mass_m_e": null, "hole_frohlich_coupling": null, "hole_polaron_binding_meV": null, "hole_polaron_mass_m_e": null, "mean_longitudinal_polar_phonon_meV": null}, "structure": {"cell": {"a": 5.912, "c": 12.333}, "sites": [["Ag", "4e", 0, 0, 0.1196], ["Ag", "6g", 0.5, 0, 0], ["Ca", "2c", "1/3", "2/3", 0.25], ["Sb", "2d", "2/3", "1/3", 0.25], ["O", "12i", 0.0423, 0.3975, 0.6589]], "relaxed_in": "r²SCAN", "starting_structure": "a guess, made by putting other elements into another crystal's structure, and relaxing or resizing it with learned potentials"}, "ground_state": {"method": "r²SCAN", "program": "dft", "energy_above_hull_meV_per_atom": 0, "magnetic_order": "none"}, "notes_on_the_results": {"notes": ["A polar vibration is so soft that the coupling depends on small errors in the forces. The lowest polar one lies at 35 cm⁻¹, and its kinetic energy is 91% Ag. Adding (2.5 meV)² to the square of each vibration's energy changes the coupling by more than our limit of 8%.", "ε∞ is 6.05 and ε₀ is 11.2, and 1/ε∞ − 1/ε₀, as a mean over directions, is 0.0757. The longitudinal polar modes that screen most lie between 6 and 77 meV. One mean stands for them only roughly. Of all this, only ε∞ counts as a value.", "Electrons, at Γ: the conductivity mass is 0.41, and α uses ⟨√m⟩² = 0.42. Summed over the polar modes, α is 1.00, and with a mean phonon of 39 meV the length √(ħ/2mω) is 15.3 Å. The polaron is bound by 39.7 meV, and its mass is 0.50. None of these numbers for the electrons counts as a value, since they rest on that soft vibration.", "Holes, at Γ: the conductivity mass is 1.1, and α uses ⟨√m⟩² = 1.1, over 2 bands. Summed over the polar modes, α is 1.62, and with a mean phonon of 39 meV the length √(ħ/2mω) is 9.6 Å. The polaron is bound by 64.2 meV, and its mass is 1.5. The bands' mixing, which is left out, would make the polaron heavier. None of these numbers for the holes counts as a value, since they rest on that soft vibration.", "With so narrow a calculated gap, ε∞ and a light band's mass can be far off, and the polarons' values with them."]}, "run_times": {"this_property": ["r²SCAN DFPT Γ-point phonons, permittivity and Born charges with their ground state (26 atoms, 147 k-points, further k-points of its own for the field's response): 6.5 min on 16 vCPUs (Intel Xeon).", "r²SCAN single point with band energies (26 atoms, 75 k-points, bands at 56 k-points): 32 s on 16 vCPUs (Intel Xeon).", "Together these used 1.9 vCPU-hours."]}}